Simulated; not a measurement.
{"formula": "RbIO4", "space_group": "I4_1/a", "property": "point defect", "of": {"defect": "interstitial H"}, "method": {"name": "r²SCAN supercell at one k-point, searched from several starting structures in PBEsol, corrected for its size, and set against HSE06's band edges", "program": "VASP 6.6.1, with our DFT code for the band edges and the permittivity, and pydefect 0.10.1 for the correction"}, "notes": ["Charges from +1 to −1 were calculated, in a supercell of 60 atoms whose images lie 11.4 Å apart. There, at one mean-value k-point, away from Γ, VASP relaxed ten defect structures with PBEsol, and then, with r²SCAN, the best at each charge that the defect held. A relaxation stops, often at its first step in the second functional, once it is predicted to gain under 4 meV more in the first or 8 meV in the second, and that gain is counted. One that runs out of steps may have up to 50 meV left. The size correction (after Kumagai and Oba) uses a static permittivity of 4.9 to 5.6 by axis.", "The remaining notes are on the crystal's structure and ground state.", "The gap in r²SCAN is typically 20 to 30% too narrow, by our tests."], "caution": "Some of these results are doubtful; see the notes after them.", "values": {"host_band_gap_eV": 4.57, "stable_charges": [1, 0, -1], "transition_levels": [{"charges": "+1/0", "above_valence_band_eV": 2.8, "below_conduction_band_eV": 1.77}, {"charges": "0/-1", "above_valence_band_eV": 2.85, "below_conduction_band_eV": 1.72}], "formation_energy_with_fermi_level_at_valence_band_top_eV": {"+1": -1.62, "0": 1.18, "-1": 4.02}, "formation_energy_with_fermi_level_in_mid_gap_eV": 0.66, "growth_for_these_energies": {"chemical_potentials_from_elements_at_0_K_eV": {"H": -1.57}, "in_equilibrium_with": ["the phases into which the crystal would decompose, in its place", "solid H₂O from the Materials Project"]}, "unpaired_electrons": {"+1": 0, "0": 1, "-1": 0}, "capture_of_a_carrier": {"charge_before": 0, "captures": "hole", "zero_phonon_line_eV": 2.8, "relaxation_energy_eV": 1.72, "mean_phonon_energy_meV": 32, "huang_rhys_factor": 53.7, "classical_barrier_to_nonradiative_capture_eV": 0.17, "emission_peak_if_radiative_eV": 1.08, "emission_width_at_300_K_eV": 0.74}}, "structure": {"origin_choice": 2, "cell": {"a": 5.954, "c": 12.894}, "sites": [["Rb", "4a", 0, 0.25, 0.125], ["I", "4b", 0, 0.25, 0.625], ["O", "16f", 0.1263, 0.0386, 0.7027]], "relaxed_in": "r²SCAN", "starting_structure": "a measured one from the Crystallography Open Database"}, "ground_state": {"method": "r²SCAN", "program": "our DFT code", "energy_above_hull_meV_per_atom": 93, "magnetic_order": "none"}, "notes_on_the_results": {"notes": ["Aligned by the mean electrostatic potential, HSE06's valence-band top lies 0.85 eV below r²SCAN's, and its conduction-band bottom 0.45 eV above r²SCAN's, whose gap is 3.27 eV with the supercell's settings. These values leave out spin–orbit coupling, which hardly changes the ground state's gap. Unless it is said below, a deep level stays put while those edges move, so its depth changes by that edge's shift.", "At a charge of +1, it has 1 O at 1.06 Å. At a charge of 0, with one unpaired electron and 71% of the atoms' spin on two O and one I, it has 1 O at 1.00 Å, and one O atom has moved 0.8 Å towards it. At a charge of −1, it has 1 O at 0.99 Å, and one O atom has moved 1.1 Å towards it.", "By these energies the crystal can't form from I₂ and O₂ at 1000 K and 1 bar (−1.06 eV for I and −1.10 eV for O), so, of the growths that its competing phases allow, the one that needs the least of those gases is taken, whether or not it is the best. These energies put the crystal 88 meV per atom above its competing phases of other formulas, so it is taken as level with them, which narrows the chemical potentials' range or fixes them. From H₂ gas at 1000 K and 1 bar, whatever else that would form, H⁺ costs −2.48 eV with the Fermi level at the valence-band top.", "At a charge of 0 the defect can capture a hole from the valence-band top, which frees 2.80 eV. The atoms then move, by 5.4 amu^½ Å in mass-weighted distance, and give 1.72 eV to phonons, so the emission peaks at 1.08 eV. Of that relaxation, 0.20 eV is the correction for the cell's size, mostly for the ions' polarisation beyond it. The motion and its forces are only those within the cell. By the forces that set off that motion, the phonons' mean energy is 32 meV, and so the Huang–Rhys factor is 54. That makes the band 0.55 eV wide at half its height in the cold, and 0.74 eV at 300 K. The two states' parabolas cross 0.17 eV up, which is the classical barrier to capture without light. Any error in HSE06's gap passes into these energies. Stiff modes rule the phonons' mean energy, so the Huang–Rhys factor is a lower bound. The hole is taken from its band's edge, though by this method it first traps itself in this crystal, by 1.09 eV, which would lower the zero-phonon line by as much. In our tests in GaN, this method's emission peaks were 0.15 to 0.9 eV too low.", "In r²SCAN the lowest state at a charge of −1 came from the proton's own structure, and lies 0.17 eV below the best from the other starting structures. From +1 to that state the H stays bonded to O, and one I–O bond lengthens from 1.83 to 2.59 Å.", "H is bonded at −1 as it is at +1, so it isn't a hydride there, and the two electrons are on the host.", "Steam and hydrogen's other gaseous compounds are counted only as solids at 0 K, so in a crystal that hydrogen reduces easily the true formation energy is higher. With the Fermi level less than 1.62 eV above the valence-band top, or less than 0.54 eV below the conduction-band bottom, its energy is below zero, so it would form until it had pushed the Fermi level back. No growth is in equilibrium with so unstable a crystal. Its own atoms' chemical potentials are on average 0.09 eV higher than those that are used, and one element's may be many times that, which would shift the formation energies, but not the levels.", "The charge 0 is stable by only 0.02 eV, which is within this method's error, so it may not be stable at all. Only its likeliest places were calculated, so a lower one may have been missed. Only the nearest neighbours are listed, so longer bonds may be left out. HSE06 often makes so wide a gap too narrow, by a few tenths of an eV or, in the widest, by over 2 eV, so levels may lie further from one edge or both than is given, and one just inside the true gap may be missed. The edges' error also passes into the formation energies of charged states, and of those with a shallow or localised carrier."], "on_the_method": {"known_error": "This sort of defect wasn't checked systematically, but donors' levels deeper than 0.1 eV were 0.4 eV from measured ones on average, and anion vacancies' 0.6 eV; formation energies were 0.5 eV off for Schottky and Frenkel pairs, nearly all in halides, and a like calculation of neutral oxygen vacancies was 0.8 eV off."}}, "run_times": {"this_property": ["Our DFT code, r²SCAN single point (12 atoms, 36 k-points): 10 s on 4 vCPUs (Intel Xeon).", "Our DFT code, HSE06 single point with band energies (12 atoms, 32 k-points, bands at 1 k-point): 41 s on 16 vCPUs (Intel Xeon).", "Our DFT code, r²SCAN single point with band energies (12 atoms, 75 k-points, bands at 4 k-points): 18 s on 4 vCPUs (Intel Xeon).", "Our DFT code, r²SCAN DFPT Γ-point phonons, permittivity and Born charges with their ground state (12 atoms, 36 k-points, further k-points of its own for the field's response): 31 s on 16 vCPUs (Intel Xeon).", "pydefect, finite-size charge corrections, 13 runs: 2 to 3 s each on 4 vCPUs (Intel Xeon), summing to 28 s.", "Its runs, timed or not, include those on the perfect crystal, and any on an element, but not those behind its hull of competing phases."]}}